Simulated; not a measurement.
{"formula": "BaGa4Se7", "space_group": "Pc", "property": "relaxed structure and ground state", "method": {"name": "PBEsol", "program": "dft", "in_general": "The crystal is relaxed with density functional theory in a plane-wave PAW code, using PBEsol, a GGA functional, with spin. DFT starts from a learned potential's guess (PET-MAD or PET-OMat) where that lies near the starting structure, and from the starting structure too where the guess goes far. A few collinear magnetic orders are tried wherever a moment survives, and the relaxation keeps the starting symmetry unless such an order lowers it. All this is at 0 K, for perfectly ordered crystals, without zero-point energy, spin–orbit coupling, a Hubbard U or long-range dispersion forces."}, "structure": {"cell": {"a": 7.616, "b": 6.501, "c": 14.654, "beta": 121.08}, "sites": [["Ba", "2a", 0, 0.1508, 0], ["Ga", "2a", 0.0749, 0.3446, 0.322], ["Ga", "2a", 0.3297, 0.1338, 0.8234], ["Ga", "2a", 0.5583, 0.3356, 0.3058], ["Ga", "2a", 0.5698, 0.4873, 0.0476], ["Se", "2a", 0.2403, 0.398, 0.5085], ["Se", "2a", 0.2352, 0.4793, 0.7373], ["Se", "2a", 0.4614, 0.0108, 0.2197], ["Se", "2a", 0.5717, 0.1294, 0.0105], ["Se", "2a", 0.7504, 0.4643, 0.7439], ["Se", "2a", 0.788, 0.351, 0.4939], ["Se", "2a", 0.9952, 0.0055, 0.7714]], "relaxed_in": "PBEsol", "starting_structure": "a measured one from the Crystallography Open Database", "before_relaxation": {"space_group": "Pc", "cell": {"a": 7.625, "b": 6.511, "c": 14.702, "beta": 121.24}, "sites": [["Ba", "2a", 0, 0.1465, 0], ["Ga", "2a", 0.0712, 0.3417, 0.3184], ["Ga", "2a", 0.3265, 0.1368, 0.8212], ["Ga", "2a", 0.5567, 0.3341, 0.3055], ["Ga", "2a", 0.5639, 0.4928, 0.0464], ["Se", "2a", 0.2354, 0.3901, 0.5042], ["Se", "2a", 0.2345, 0.4822, 0.7367], ["Se", "2a", 0.4666, 0.008, 0.2231], ["Se", "2a", 0.558, 0.1367, 0.0075], ["Se", "2a", 0.747, 0.4693, 0.7423], ["Se", "2a", 0.7815, 0.3494, 0.4932], ["Se", "2a", 0.9936, 0.0052, 0.7657]]}}, "values": {"volume_Å3_per_atom": 25.89, "density_g_per_cm3": 5.18, "formation_energy_eV_per_atom": -0.859, "band_gap_eV": 1.58, "least_direct_gap_eV": 1.58, "magnetic_order": "none"}, "measured": ["Measured at 93 K: a = 7.625 Å, b = 6.511 Å, c = 14.702 Å and β = 121.24° (Yao et al., Inorganic Chemistry, 2010; COD 4316718). The relaxed volume is 0.4% smaller. In the measured cell, the relaxed fractional coordinates put every atom within 0.09 Å of its measured place."], "notes_on_the_results": {"notes": ["Relaxed BaGa₄Se₇: space group Pc, 24 atoms in the primitive cell, 25.89 Å³ per atom, 5.18 g/cm³", "Neighbours: Ba has 12 Se at 3.35 to 4.28 Å [BaSe₁₂ anticuboctahedron; 1 more Se at 5.06 Å]. Ga1, Ga2, Ga3 and Ga4 have 4 Se at 2.37 to 2.49 Å [GaSe₄ tetrahedron, angles 97 to 127°]. Se1, Se3 and Se7 have 2 Ga at 2.37 to 2.40 Å (97 to 101° apart) and 2 Ba (1 at 3.43 to 3.46 and 1 at 3.98 to 4.17 Å). Se2 and Se5 have 3 Ga at 2.43 to 2.49 Å and 1 Ba at 3.81 to 3.83 Å. Se4 has 2 Ga at 2.39 Å (99° apart) and 1 Ba at 3.35 Å. Se6 has 2 Ga at 2.39 and 2.42 Å (100° apart) and 2 Ba at 3.60 and 3.62 Å. The shortest Ga–Ga distance is 3.59 Å.", "Formation energy: −0.859 eV per atom, from bcc Ba (space group Im-3m), α-Ga (space group Cmce) and trigonal Se (space group P3_121).", "Magnetism: no moments survive from a start with parallel spins.", "Band gap (PBEsol): 1.58 eV, direct, at Γ."]}, "run_times": {"this_calculation": ["The learned potential PET-MAD, first guess at the structure, which DFT may not use (24 atoms): 13 s on 4 vCPUs (AMD EPYC).", "PBEsol single point (24 atoms, 18 k-points, spin-polarised): 69 s on 4 vCPUs (Intel Xeon).", "PBEsol single point (24 atoms, 64 k-points): 31 s on 16 vCPUs (AMD EPYC).", "PBEsol relaxation (24 atoms, 18 k-points, 6 steps): 16 s on 16 vCPUs (AMD EPYC).", "PBEsol single point with band energies (24 atoms, 18 k-points, bands at 55 k-points): 39 s on 16 vCPUs (AMD EPYC).", "PBEsol single point with band energies, 2 runs (24 atoms, 18 k-points): 51 s (bands at 8 k-points) and 2.1 min (bands at 13 k-points) on 4 vCPUs (Intel Xeon).", "Together these used 40 vCPU-minutes."]}}